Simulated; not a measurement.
{"formula": "C4H10Cl3N2O2U", "space_group": "P-1", "property": "refractive index and optical absorption", "method": {"name": "r²SCAN+rVV10 by independent particles, moved to HSE06's gap, without excitons, local fields, phonons or spin–orbit coupling", "program": "dft", "known_error": "We have no test on magnets, and in our tests on 54 other crystals with direct gaps over 1.2 eV, it missed the refractive index measured below the gap by 3% on average."}, "notes": ["Spin–orbit coupling, which is left out, splits a partly filled f shell, and may change the gap and this spectrum markedly.", "The onsets share the error of HSE06's gap. We have no test on such magnets, and in our tests on four magnetic dioxides of actinides HSE06 missed the measured gap by 0.3 eV on average.", "The remaining notes are on the crystal's structure and ground state.", "A partly filled 5f shell has several states in r²SCAN, and a calculation can end in one that is up to 0.1 eV per atom above the lowest, with another gap and another ranking of the magnetic orders.", "The ground state's moments on uranium are the spins alone, without the orbital moments that spin–orbit coupling brings. The real moments on uranium, and their order, may be quite different, or they may vanish.", "r²SCAN puts the filled 5f levels of uranium too high and the empty ones too low, so the real gap may be much wider than r²SCAN's.", "With spin–orbit coupling a gap in r²SCAN+rVV10 is usually too narrow, so it needn't be nearer the real one than the gap without.", "r²SCAN+rVV10 can choose the wrong magnetic order, or give one to a crystal that really has none."], "caution": "The crystal's structure or ground state is in some doubt; see the notes after the results.", "values": {"refractive_index_at_long_wavelengths": 1.67, "electronic_permittivity": 2.79, "refractive_index_at_589_nm": 1.7, "refractive_index_at_589_nm_by_polarisation": {"at 32° from a": 1.61, "at 40° from c": 1.7, "at 25° from b": 1.8}, "birefringence_at_long_wavelengths": 0.163, "birefringence_at_589_nm": 0.193, "abbe_number": 23, "onset_of_direct_absorption_at_1_per_μm_eV": 3.1, "onset_above_band_gap_eV": 0.01, "onset_of_direct_absorption_at_10_per_μm_eV": 3.78, "direct_absorption_at_589_nm_per_μm": 0, "efficiency_of_an_ideal_solar_cell_0.5_μm_thick_by_direct_absorption_percent": 2.9}, "structure": {"cell": {"a": 6.954, "b": 8.619, "c": 10.305, "alpha": 110.54, "beta": 104.11, "gamma": 92.89}, "sites": [["N", "2i", 0.1465, 0.3073, 0.4594], ["N", "2i", 0.3558, 0.0459, 0.2051], ["H", "2i", 0.0949, 0.3416, 0.2955], ["H", "2i", 0.1307, 0.4896, 0.2431], ["H", "2i", 0.0911, 0.1048, 0.6502], ["H", "2i", 0.2505, 0.0017, 0.5446], ["H", "2i", 0.2654, 0.6776, 0.6721], ["H", "2i", 0.3899, 0.6378, 0.535], ["H", "2i", 0.3514, 0.1828, 0.7041], ["H", "2i", 0.4392, 0.1367, 0.9667], ["H", "2i", 0.4774, 0.3279, 0.0104], ["H", "2i", 0.4792, 0.5725, 0.6828], ["U", "2i", 0.1221, 0.7739, 0.043], ["C", "2i", 0.1802, 0.2262, 0.5281], ["C", "2i", 0.2203, 0.1225, 0.6119], ["C", "2i", 0.4112, 0.6696, 0.6503], ["C", "2i", 0.4604, 0.172, 0.2697], ["O", "2i", 0.0794, 0.3698, 0.2091], ["O", "2i", 0.4526, 0.7682, -0.0072], ["Cl", "2i", 0.1406, 0.9885, 0.8768], ["Cl", "2i", 0.213, 0.4359, 0.9491], ["Cl", "2i", 0.2627, 0.7435, 0.3091]], "relaxed_in": "r²SCAN+rVV10", "starting_structure": "a calculated one from the Open Quantum Materials Database"}, "ground_state": {"method": "r²SCAN+rVV10", "program": "dft", "energy_above_hull_meV_per_atom": 238, "magnetic_order": "antiferromagnetic"}, "notes_on_the_results": {"notes": ["Every transition is moved up by 1.65 eV, which makes the least direct gap 3.09 eV, as in HSE06. That is also its band gap.", "The transition across r²SCAN+rVV10's least direct gap is forbidden or nearly so: its Kane energy 2|p|²/m is under 0.01 eV. No transition at that point up to 3.0 eV higher has a mean Kane energy of 1 eV.", "Some polarisation reaches 1 per μm at 3.09 eV, and each has done so by 3.30 eV. But they don't all reach it at once until 4.62 eV.", "Up to 10 eV, the mean ε₂, smoothed by 0.1 eV, has peaks of 0.34 at 3.2 eV, 0.75 at 4.1 eV and 0.21 at 6.0 eV.", "Sunlight (AM1.5G) offers 1.4 mA/cm² above the band gap of 3.09 eV, of which a film 500 nm thick on a mirror, with no reflection at its front, absorbs 1.1. With only the radiative loss of a perfect absorber with that gap, a film's efficiency would be 2.9%. That is as uncertain as the absorption near the edge.", "The shift exceeds the gap that it corrects, so the strength of the absorption near the edge is uncertain. Where that absorption is strong, the index is uncertain too, even at long wavelengths. In a magnet one shift for all transitions is crude, and those within an ion's own shell, which colour many such crystals, are missing. Local fields would lower the index and the absorption most for light polarised perpendicular to its chains. With uranium, spin–orbit coupling could lower the edge by anything from almost nothing to about 1.2 eV, and no value from this spectrum is corrected for that. If p, d or f levels of uranium form a band edge, spin–orbit coupling mixes them, which can brighten a weak or forbidden transition, though not one that parity forbids, and can shrink the spread between polarisations. r²SCAN+rVV10 misplaces the f levels of uranium, so the transitions from or to them are unreliable.", "The remaining notes are on the crystal's structure and ground state.", "The ground state's band edges weren't searched for again with spin–orbit coupling, so its gap with that may be too wide."]}, "run_times": {"this_property": ["HSE06 single point with band energies, 2 runs (88 atoms, 6 k-points, bands at 6 k-points, spin-polarised): 85 min to 1.8 h each on 32 vCPUs (AMD EPYC).", "PBEsol+U single point, with its SCF unconverged (88 atoms, 4 k-points, spin-polarised): 95 s on 16 vCPUs (AMD EPYC).", "PBEsol+U single point, 2 runs (88 atoms, 4 k-points, spin-polarised): 28 s to 2.4 min each on 16 vCPUs (AMD EPYC).", "PBEsol+U search for the lowest filling of the orbitals (88 atoms, 4 k-points, spin-polarised, light settings): 7.7 min on 16 vCPUs (AMD EPYC).", "r²SCAN+rVV10 single point with independent-particle optics (88 atoms, 48 k-points, 292 empty bands, k·p interpolation between the k-points, spin-polarised): 66 min on 32 vCPUs (AMD EPYC).", "r²SCAN+rVV10 single point with independent-particle optics (88 atoms, 48 k-points, 1 k-point for the optics, 157 empty bands, spin-polarised): 13 min on 16 vCPUs (AMD EPYC).", "Together these used 145 vCPU-hours."]}}